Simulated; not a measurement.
{"step": "PF2* → PF* + F*", "face": "RuAl(110)", "about": "Part of a network of reactions for the thermal atomic layer deposition of RuAl on itself. The slab was cut from the crystal at rev-vdW-DF2's lattice (a = 2.993 Å), and is 6.3 Å thick, with its lowest 50% of atoms held and Al and Ru outermost. In rev-vdW-DF2 its surface energy is 42% above that of the lowest face that was tried, (100), at chemical potentials midway between those of the film's equilibria with its two neighbouring solids. In rev-vdW-DF2's tests of this slab with Cl, CO and an adatom, a finer k-mesh than the energies' moved an energy of adsorption by up to 0.007 eV (0.4%), a wider cell (where the site was the same) by 0.01 eV (0.6%), and more held layers by 0.05 eV (2.7%), where the percentages are of those energies' mean size. The clean slab has no moment in rev-vdW-DF2, but r²SCAN+rVV10 has a magnetic state that is 1 meV an atom lower, which isn't used.", "method": "Plane-wave PAW DFT in our DFT code. rev-vdW-DF2 made the structures and vibrations, from starts that learned potentials proposed, and r²SCAN+rVV10, optB88-vdW and RPBE are single points on those structures. optB88-vdW is close kin to rev-vdW-DF2, so their agreement shows little, and RPBE has no dispersion, so it binds large fragments too weakly. A star marks what is adsorbed. Each fragment is alone in its cell on a clean face, where a film that grows is crowded and rough. Energies are electronic, with no zero-point energy unless they say so. The slab is Al32Ru32, with its lowest 32 atoms held, in a cell of 1.01 nm² by 22.5 Å, with a dipole correction. Its k-mesh is 2×2 shifted for structures and 3×3 for energies, which are extrapolated from a Gaussian smearing of 0.2 eV. Each energy had a search for lower electronic states. rev-vdW-DF2's also tested for a magnet, and the other methods have spin only where it found one. Wavenumbers are with the slab held still, so by the reduced mass the stretch of a bond to one of its atoms is too low, by up to about half where that atom is much the lighter. Reactants and products are each at their lowest found, and apart, from runs that aren't among those timed here. Atoms count as bonded within 1.22 times the sum of their covalent radii plus 0.1 Å, and hollows of different stacking aren't told apart.", "search": "The learned potential PET-MAD began 18 scans and 40 guesses with the bonds half made, and refined the lowest, which it also tried at 24 other places. Another learned potential climbed from 32 copies of the lowest tops. DFT tried 1 of the lowest paths, and a lower one may exist. Moves between sites and conformers are taken to be faster than the step. One calculator jumped between all these structures, which is the likely cause of any warning on its trajectory's energy.", "known_errors": ["Against 15 barriers of small molecules on Ru, Rh, Ir and NiAl, derived from measurements (three are those of functionals that match molecular beams, one of them RPBE), the mean absolute error was 0.41 eV (46% of the mean size) in rev-vdW-DF2, 0.50 (55%) in r²SCAN+rVV10, 0.35 (39%) in optB88-vdW and 0.16 (18%) in RPBE. On average rev-vdW-DF2 put the 7 from the gas 0.56 eV (77%) too low, the 5 splittings on the surface 0.29 eV (31%) too low and the 3 recombinations 0.28 eV (22%) too high. In rev-vdW-DF2, 29 differences between them of over 0.2 eV (0.87 on average) were 58% off, and 86% had the right sign. So rev-vdW-DF2 missed our pass mark (0.2 eV and 25%, with differences under 50% off and 85% right in sign). RPBE met it. Trends between faces are barely tested. No measured case had a halogen, a precursor or a large ligand, or was on Mo or a silicide.", "A random 162 steps were searched again on PET-MAD alone, about three times as hard and from another seed. In rev-vdW-DF2 its top was over 0.1 eV lower (about 14% of a typical barrier) in 24, and that much higher in 11. Only 10 of the lower ones were converged saddles that lead to the products, and those were at most 0.5 eV lower.", "As a test of the program alone, VASP made r²SCAN+rVV10 single points on the same structures for 1099 steps of smaller fragments without spin. Its barriers differed from our DFT code's by a mean 0.004 eV (0.6% of their mean size), and by at most 0.03."], "outcome": "The top is a saddle that was converged on DFT's forces, with a negative curvature along its mode. DFT relaxations from its two sides gave the structures before and after it. Those could stop at 0.05 eV/Å, so either may be a shelf and no true minimum.", "top_above_the_reactants_eV": {"rev-vdW-DF2": 0.25, "r²SCAN+rVV10": 0.3, "optB88-vdW": 0.24, "RPBE": 0.35, "range": "0.11 eV, 39% of their mean size (0.06 eV without RPBE)"}, "reaction_energy_eV": {"rev-vdW-DF2": -0.15, "r²SCAN+rVV10": -0.06, "optB88-vdW": -0.2, "RPBE": 0.01, "range": "0.21 eV, 200% of their mean size (0.14 eV without RPBE)", "signs": "too near zero to tell"}, "rates": {"about": "By transition-state theory, at kT/h over the highest in free energy of the top and the two sides, with no tunnelling, diffusion or count of equivalent paths. Where two fragments meet, a constant is per site, and is to be multiplied by both coverages. The adsorbate's atoms vibrate harmonically on a rigid slab, with imaginary modes and those under 50 cm⁻¹ raised to that, which understates the entropy of what is loosely bound.", "°C": [200, 300, 400], "forward": {"rev-vdW-DF2_zero_point_change_to_the_top_eV": -0.03, "rev-vdW-DF2_prefactor_over_the_top_at_300_°C_per_s": "3.1e+12", "log10_rate_constant_per_s": {"rev-vdW-DF2": [10.1, 10.6, 10.9], "r²SCAN+rVV10": [9.5, 10.1, 10.5], "optB88-vdW": [10.2, 10.6, 10.9], "RPBE": [9.0, 9.6, 10.1], "range": [1.2, 1.0, 0.8], "range_without_RPBE": [0.7, 0.5, 0.4]}}, "backward": {"rev-vdW-DF2_zero_point_change_to_the_top_eV": 0.02, "rev-vdW-DF2_prefactor_over_the_top_at_300_°C_per_s": "6.4e+11", "log10_rate_constant_per_s": {"rev-vdW-DF2": [7.4, 8.2, 8.7], "r²SCAN+rVV10": [7.7, 8.4, 8.9], "optB88-vdW": [6.9, 7.8, 8.3], "RPBE": [8.0, 8.7, 9.1], "range": [1.1, 0.9, 0.8], "range_without_RPBE": [0.8, 0.6, 0.6]}}}, "in_rev-vdW-DF2": {"apart": {"PF2*": "P to 2 Al and 2 Ru", "F*": "F to 2 Al", "PF*": "P to 2 Al and 2 Ru"}, "along_the_path": {"before": {"eV_against_the_top_on_the_structures_mesh": -0.25, "parting_P2–F3_Å": 1.61, "bonded": "P to 2 Al and 2 Ru"}, "top": {"eV_against_the_top_on_the_structures_mesh": 0.0, "parting_P2–F3_Å": 1.9, "bonded": "P to 2 Al and 2 Ru; F to 1 Al"}, "after": {"eV_against_the_top_on_the_structures_mesh": -0.38, "parting_P2–F3_Å": 3.13, "bonded": "P to 2 Al and 2 Ru; F to 1 Al"}}, "at_the_top": {"bonds_to_the_slab_Å": {"P2–Ru(s)": [2.21, 2.21], "P2–Al(s)": [2.6, 2.81], "F3–Al(s)": [1.96]}, "own_bonds_Å": {"F1–P2": 1.6, "P2–F3": 1.9}, "bader_charge_e": -0.68, "bader_charges_e": {"F1": -0.79, "P2": 0.93, "F3": -0.82}, "work_function_eV": {"clean": 4.91, "with_it": 5.25}, "d_band_centre_of_the_bonded_atoms_when_clean_eV": -0.83, "largest_move_of_a_slab_atom_Å": 0.13, "wavenumbers_cm-1": "86i 113 142 146 220 295 308 417 802", "structure_Å": "F1 0.00 0.00 3.17; P2 0.30 -0.21 1.62; F3 1.81 -1.29 2.03; Al(s) -1.57 1.11 -0.02; Al(s) 2.01 -1.42 0.08; Ru(s) -0.71 -1.38 0.04; Ru(s) 1.07 1.13 0.04"}}, "run_times": ["a search for a fragment's poses with the learned potential PET-MAD (67 atoms): 564 s on 16 vCPUs (Intel Xeon).", "a search for a step's saddles with the learned potential PET-MAD (67 atoms): 353 s on 16 vCPUs (AMD EPYC).", "rev-vdW-DF2 search for a saddle and its ends in our DFT code, with the learned potential PET-MAD choosing the steps (67 atoms): 244 s on 16 vCPUs (AMD EPYC).", "rev-vdW-DF2 relaxation of a slab in our DFT code (64 atoms): 22 s on 16 vCPUs (AMD EPYC).", "rev-vdW-DF2 single point on a slab in our DFT code, with a search for lower electronic states, 3 runs (64 to 67 atoms): 40 to 566 s each on 16 vCPUs (AMD EPYC, Intel Xeon).", "r²SCAN+rVV10 single point on a slab in our DFT code, with a search for lower electronic states, 2 runs (64 to 67 atoms): 60 to 65 s each on 16 vCPUs (AMD EPYC).", "optB88-vdW single point on a slab in our DFT code, with a search for lower electronic states, 2 runs (64 to 67 atoms): 27 to 61 s each on 16 vCPUs (AMD EPYC, Intel Xeon).", "RPBE single point on a slab in our DFT code, with a search for lower electronic states, 2 runs (64 to 67 atoms): 22 to 58 s each on 16 vCPUs (Intel Xeon).", "searches for saddles and their ends with a learned potential, and not DFT (67 atoms): 9 s on one shared H100.", "rev-vdW-DF2 force constants of an adsorbate by finite differences in our DFT code (67 atoms): 292 s on 16 vCPUs (Intel Xeon)."]}